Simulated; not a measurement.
{"material": "amorphous SiO₂/largely crystalline HfO₂ with an oxide layer of 75% Po and 25% Ta", "family": "dipole layers between amorphous silica and largely crystalline hafnia", "design": {"dopant": "Po", "codopant": "Ta", "share": 25}, "added_cations_1e14_per_cm2": {"Po": 5.44, "Ta": 1.81}, "method": "Learned potentials made this structure. NEP89 quenched the two films, and PET-MAD relaxed them, and then, with every mass set to 25 u, melted the middle of the stack at 5000 K, held it at 3200 K for 4.5 ps, cooled it to 1400 K in 9 ps and then to 100 K, and relaxed it. r²SCAN at 500 eV (PAW, Γ point, dipole correction) then relaxed it for up to 12 steps, towards 0.12 eV/Å. Atoms tagged 0 stayed where the potentials put them, and those tagged 2 moved as one body. The undoped stacks' and crystalline oxides' values were calculated beforehand in the DFT code, with the same PAW files. A threshold shift is the vacuum step of a blank, which is the same stack with a layer of HfO₂, less this stack's.", "check_against_measurements": "This method missed its check: for six elements, differences between mean shifts were 0.32 V off, where 0.25 was allowed and predicting no change gives 0.44. That supports a large change's direction, and not its size. The other quantities are unchecked. No measured shift was compared for Po.", "limits": "There is no silicon channel, gate metal or fixed charge, and the layer was put at the interface by hand. The potentials have no explicit long-range electrostatics. PET-MAD's energies favour large dipoles more than r²SCAN's do, so it probably exaggerates differences between layers. The slab's free faces can set its gap. The melt's height is fixed by an assumed volume for each oxide, which the added thickness mostly repeats.", "note": "This is one small glass. Its step scatters from glass to glass by 0.6 to 1.2 V, depending on the layer, so only the mean of many is a prediction. A state's shares are as the DFT code divides it among the atoms, and another division would give other shares.", "zero_of_the_shifts": "The blank only adds HfO₂ to HfO₂, which should shift nothing, yet its vacuum step lies 0.26 ± 0.05 V from that of the stack with no layer, for an unknown cause. So the zero of these shifts is unsure by about that much, and those from the blank were mostly more negative than the measured ones.", "threshold_shift_of_all_cells_V": {"mean": -0.857, "standard_error": 0.063, "cells": 126, "mean_from_the_stack_with_no_layer": -0.587}, "r2SCAN": {"vacuum_step_hafnia_less_silica_eV": -0.872, "slab_gap_eV": 3.299, "highest_filled_state_shares": {"O": 0.84, "Si": 0.0, "Hf": 0.03, "Po": 0.12, "Ta": 0.01}, "lowest_empty_state_shares": {"O": 0.48, "Si": 0.03, "Hf": 0.05, "Po": 0.44, "Ta": 0.01}, "threshold_shift_V": -0.23, "largest_force_left_eV_per_angstrom": 0.087, "dopants": {"Po": {"effective_coordination_number": 4.23, "oxygen_bond_angstrom": 2.112, "share_of_its_oxygens_on_Si": 0.21, "share_of_its_oxygens_on_Hf": 0.75}, "Ta": {"effective_coordination_number": 4.89, "oxygen_bond_angstrom": 1.943, "share_of_its_oxygens_on_Si": 0.0, "share_of_its_oxygens_on_Hf": 0.9}}, "Si_O_Si_bridges": 46, "oxygens_on_one_Si": 5, "O_O_bonds": 0}, "structure_from_the_learned_potentials": {"cell_angstrom": [10.5, 10.5, 30.0], "elements": "O Si O Si O O Si Si O Si O Si O O O O Si O O O O Si Si O O O Si O O O O O Si O O O O Si O O O O Si O O Si Si Si O O O Si O O Si O O O O O O Si Si O O O O O Si Si Si Si O O O O O Hf O Hf O Hf O O O O Hf O O O Hf O O O Hf Hf O O O O O Hf O O O Hf O O O O O Hf Hf Hf Hf Hf Hf O O Hf O O O O Hf Hf O Hf O O Hf O Hf O O O O Hf Hf Hf O O O O Po O O O O Ta O Po O O Po O O O Po O O Ta O O O Po Po O O", "tags": "1100011110000011101010000110011010101000100101000000110010011111111111001212111211112212122112111112212212221221121221222122121222221111221212111111111111111111111111111", "positions_angstrom": [[5.272, 1.98, 10.924], [6.388, 3.286, 10.937], [5.775, 4.204, 5.74], [0.482, 7.724, 6.383], [7.397, 4.171, 7.75], [2.685, 3.652, 10.176], [5.437, 0.326, 10.921], [0.522, 8.712, 12.184], [7.001, 3.436, 12.401], [7.151, 4.893, 6.303], [1.87, 5.605, 8.618], [2.647, 4.184, 8.629], [4.549, 8.046, 6.641], [10.038, 4.964, 7.614], [7.331, 2.625, 9.816], [10.288, 7.24, 12.126], [6.288, 6.451, 10.068], [0.224, 9.252, 5.839], [6.244, 4.834, 10.344], [6.677, 8.81, 7.754], [3.992, 2.842, 15.58], [1.114, 0.074, 6.291], [10.056, 5.0, 5.983], [2.691, 8.866, 8.544], [0.391, 0.531, 7.66], [1.309, 5.138, 11.918], [2.601, 4.155, 11.724], [0.072, 7.45, 7.959], [1.223, 1.496, 5.51], [10.077, 5.781, 10.04], [0.997, 1.192, 12.165], [8.544, 4.627, 5.479], [2.901, 8.906, 10.166], [0.797, 4.043, 5.503], [2.562, 3.036, 12.902], [3.434, 2.932, 5.794], [6.703, 10.176, 10.039], [5.918, 7.465, 7.272], [4.088, 4.281, 7.893], [10.306, 6.548, 5.501], [7.005, 9.067, 17.104], [8.363, 1.619, 7.844], [0.286, 5.98, 8.639], [9.18, 4.748, 12.259], [2.669, 10.062, 6.345], [8.974, 3.272, 13.029], [9.507, 0.617, 8.467], [7.537, 9.067, 9.1], [5.611, 6.534, 8.564], [2.092, 7.518, 6.331], [8.942, 9.605, 8.572], [4.738, 3.371, 6.697], [8.921, 1.836, 12.18], [9.955, 1.052, 9.958], [7.131, 2.637, 8.234], [1.788, 3.089, 7.756], [1.067, 7.597, 16.308], [5.706, 2.26, 7.467], [6.842, 6.506, 6.335], [3.703, 6.372, 18.971], [4.05, 10.048, 10.497], [10.045, 0.874, 11.544], [4.082, 6.727, 11.98], [5.612, 7.04, 11.463], [3.894, 5.103, 11.96], [3.269, 7.435, 10.75], [8.25, 3.186, 14.478], [0.042, 3.143, 13.604], [1.284, 2.134, 13.48], [10.311, 5.688, 11.625], [1.808, 2.898, 6.119], [3.081, 8.616, 6.979], [2.326, 9.746, 16.918], [2.027, 9.107, 24.517], [6.747, 5.866, 18.304], [5.528, 9.105, 24.513], [4.991, 2.725, 20.389], [9.774, 7.684, 17.528], [0.543, 0.674, 18.792], [3.778, 2.707, 24.079], [5.34, 5.512, 20.831], [3.659, 4.351, 19.892], [5.757, 10.461, 12.502], [8.646, 7.73, 19.169], [3.781, 4.177, 22.688], [7.28, 4.176, 22.697], [5.673, 9.451, 18.681], [2.037, 6.664, 24.462], [1.768, 0.257, 20.972], [0.277, 4.18, 22.701], [7.277, 2.703, 24.084], [4.735, 0.663, 18.029], [5.628, 0.151, 20.778], [9.027, 6.663, 24.469], [4.214, 7.346, 20.562], [0.509, 5.688, 19.817], [8.525, 7.126, 16.083], [10.317, 3.253, 19.39], [4.461, 3.941, 18.057], [2.031, 3.855, 24.509], [7.282, 1.45, 22.498], [7.145, 1.593, 20.337], [3.786, 6.705, 22.503], [0.27, 1.454, 22.503], [10.026, 5.612, 18.041], [5.53, 5.294, 22.985], [0.275, 9.425, 22.703], [7.281, 6.703, 22.506], [9.589, 1.805, 16.896], [3.776, 9.425, 22.696], [9.026, 3.854, 24.517], [6.516, 3.948, 17.659], [2.825, 4.094, 16.794], [3.779, 7.956, 24.09], [2.767, 7.799, 17.726], [0.278, 7.958, 24.097], [9.028, 5.295, 22.993], [1.955, 4.563, 18.574], [5.529, 1.411, 24.449], [7.278, 7.955, 24.093], [3.777, 1.45, 22.497], [9.13, 5.508, 20.806], [7.28, 9.422, 22.699], [5.529, 6.661, 24.463], [0.746, 0.559, 16.762], [0.276, 2.707, 24.087], [6.172, 8.163, 14.36], [5.529, 0.039, 22.98], [0.28, 6.706, 22.511], [9.026, 9.106, 24.521], [2.026, 0.042, 22.986], [5.525, 3.853, 24.51], [8.001, 0.438, 16.805], [6.05, 8.02, 20.154], [6.036, 4.632, 15.645], [7.38, 3.187, 19.278], [2.026, 1.415, 24.454], [9.026, 0.042, 22.987], [7.461, 6.47, 20.084], [2.031, 5.296, 22.987], [6.64, 2.05, 16.499], [9.024, 1.412, 24.46], [9.082, 0.963, 20.786], [3.07, 6.097, 16.136], [3.781, 0.832, 16.231], [9.725, 9.694, 16.858], [3.651, 8.914, 19.428], [3.598, 7.228, 13.444], [9.778, 9.803, 12.043], [10.004, 3.743, 17.446], [1.492, 1.233, 14.827], [7.32, 9.391, 13.302], [1.259, 8.682, 13.633], [1.037, 7.446, 18.951], [6.474, 7.207, 16.235], [2.261, 2.725, 20.408], [7.531, 7.588, 9.898], [1.467, 9.148, 10.918], [6.226, 2.948, 14.573], [2.376, 1.892, 17.279], [2.209, 5.493, 20.933], [0.377, 1.616, 20.329], [0.865, 3.99, 16.18], [8.363, 4.144, 16.851], [7.299, 0.372, 18.729], [3.65, 1.148, 20.214], [1.784, 6.79, 14.545], [4.698, 8.312, 17.208], [7.612, 0.174, 14.783]]}, "structure_after_r2SCAN": {"cell_angstrom": [10.5, 10.5, 30.0], "elements": "O Si O Si O O Si Si O Si O Si O O O O Si O O O O Si Si O O O Si O O O O O Si O O O O Si O O O O Si O O Si Si Si O O O Si O O Si O O O O O O Si Si O O O O O Si Si Si Si O O O O O Hf O Hf O Hf O O O O Hf O O O Hf O O O Hf Hf O O O O O Hf O O O Hf O O O O O Hf Hf Hf Hf Hf Hf O O Hf O O O O Hf Hf O Hf O O Hf O Hf O O O O Hf Hf Hf O O O O Po O O O O Ta O Po O O Po O O O Po O O Ta O O O Po Po O O", "tags": "1100011110000011101010000110011010101000100101000000110010011111111111001212111211112212122112111112212212221221121221222122121222221111221212111111111111111111111111111", "positions_angstrom": [[5.283, 2.098, 10.782], [6.446, 3.334, 10.89], [5.775, 4.204, 5.74], [0.482, 7.724, 6.383], [7.397, 4.171, 7.75], [2.714, 3.698, 10.177], [5.425, 0.44, 10.836], [0.559, 8.838, 12.112], [7.105, 3.438, 12.336], [7.151, 4.893, 6.303], [1.87, 5.605, 8.618], [2.647, 4.184, 8.629], [4.549, 8.046, 6.641], [10.038, 4.964, 7.614], [7.418, 2.668, 9.802], [10.363, 7.35, 12.128], [6.302, 6.489, 10.061], [0.224, 9.252, 5.839], [6.276, 4.881, 10.35], [6.677, 8.81, 7.754], [4.082, 3.514, 15.493], [1.114, 0.074, 6.291], [10.056, 5.0, 5.983], [2.691, 8.866, 8.544], [0.391, 0.531, 7.66], [1.345, 5.256, 11.881], [2.64, 4.294, 11.684], [0.072, 7.45, 7.959], [1.223, 1.496, 5.51], [10.074, 5.867, 10.037], [1.034, 1.305, 12.151], [8.544, 4.627, 5.479], [2.912, 9.002, 10.138], [0.797, 4.043, 5.503], [2.62, 3.169, 12.842], [3.434, 2.932, 5.794], [6.7, 10.21, 10.016], [5.918, 7.465, 7.272], [4.088, 4.281, 7.893], [10.306, 6.548, 5.501], [7.111, 9.807, 17.03], [8.363, 1.619, 7.844], [0.286, 5.98, 8.639], [9.189, 4.877, 12.201], [2.669, 10.062, 6.345], [8.946, 3.412, 12.971], [9.507, 0.617, 8.467], [7.537, 9.067, 9.1], [5.611, 6.534, 8.564], [2.092, 7.518, 6.331], [8.942, 9.605, 8.572], [4.738, 3.371, 6.697], [8.95, 1.871, 12.245], [9.954, 1.122, 9.944], [7.131, 2.637, 8.234], [1.788, 3.089, 7.756], [1.204, 8.221, 16.196], [5.706, 2.26, 7.467], [6.842, 6.506, 6.335], [3.884, 7.132, 18.85], [4.039, 10.167, 10.426], [10.085, 0.969, 11.529], [4.114, 6.859, 11.97], [5.639, 7.112, 11.435], [3.928, 5.234, 11.935], [3.285, 7.554, 10.755], [8.311, 3.587, 14.454], [0.051, 3.287, 13.511], [1.324, 2.33, 13.406], [10.345, 5.805, 11.612], [1.808, 2.898, 6.119], [3.081, 8.616, 6.979], [2.422, 10.445, 16.932], [2.2, 9.963, 24.419], [6.905, 6.606, 18.262], [5.7, 9.961, 24.414], [5.201, 3.517, 20.271], [9.896, 8.377, 17.42], [0.622, 1.344, 18.769], [3.951, 3.564, 23.981], [5.505, 6.323, 20.741], [3.828, 5.125, 19.834], [5.702, 10.684, 12.433], [8.773, 8.508, 19.045], [3.953, 5.033, 22.59], [7.452, 5.032, 22.599], [5.787, 10.217, 18.586], [2.209, 7.52, 24.363], [1.955, 1.075, 20.872], [0.45, 5.036, 22.602], [7.449, 3.559, 23.985], [4.796, 1.407, 17.935], [5.768, 0.954, 20.677], [9.199, 7.519, 24.37], [4.328, 8.125, 20.455], [0.672, 6.426, 19.725], [8.63, 7.833, 15.999], [10.494, 3.986, 19.25], [4.62, 4.675, 17.983], [2.204, 4.712, 24.41], [7.454, 2.307, 22.399], [7.298, 2.389, 20.25], [3.958, 7.561, 22.404], [0.442, 2.31, 22.404], [10.159, 6.326, 17.96], [5.703, 6.15, 22.887], [0.448, 10.282, 22.605], [7.453, 7.56, 22.408], [9.71, 2.523, 16.827], [3.948, 10.281, 22.598], [9.198, 4.71, 24.418], [6.674, 4.707, 17.636], [2.966, 4.751, 16.766], [3.951, 8.812, 23.991], [2.892, 8.498, 17.622], [0.45, 8.815, 23.998], [9.2, 6.151, 22.894], [2.121, 5.33, 18.496], [5.701, 2.267, 24.351], [7.45, 8.812, 23.995], [3.949, 2.306, 22.399], [9.297, 6.32, 20.708], [7.452, 10.279, 22.6], [5.701, 7.517, 24.364], [0.813, 1.197, 16.783], [0.448, 3.563, 23.989], [6.312, 8.652, 14.277], [5.701, 0.895, 22.882], [0.452, 7.562, 22.413], [9.198, 9.963, 24.423], [2.198, 0.899, 22.887], [5.697, 4.709, 24.411], [8.077, 1.166, 16.711], [6.178, 8.805, 20.033], [6.182, 5.428, 15.608], [7.631, 3.962, 19.183], [2.198, 2.271, 24.355], [9.198, 0.899, 22.888], [7.613, 7.283, 20.032], [2.203, 6.152, 22.888], [6.697, 2.803, 16.472], [9.196, 2.268, 24.362], [9.239, 1.774, 20.703], [3.223, 6.729, 16.086], [3.806, 1.505, 16.157], [9.788, 10.389, 16.713], [3.784, 9.701, 19.361], [3.647, 7.38, 13.419], [9.807, 9.902, 11.991], [10.123, 4.473, 17.315], [1.629, 1.595, 14.818], [7.38, 10.003, 13.319], [1.347, 8.925, 13.517], [1.172, 8.179, 18.84], [6.582, 7.892, 16.214], [2.431, 3.53, 20.307], [7.556, 7.599, 9.88], [1.462, 9.269, 10.827], [6.279, 3.68, 14.616], [2.432, 2.62, 17.196], [2.407, 6.354, 20.824], [0.55, 2.394, 20.256], [0.996, 4.786, 16.048], [8.491, 4.886, 16.708], [7.403, 1.166, 18.625], [3.832, 1.933, 20.113], [1.832, 7.154, 14.561], [4.802, 9.071, 17.099], [7.422, 0.858, 14.755]]}, "run_times": ["melt and quench of 2 cells with the learned potential PET-MAD, 64 runs (169 atoms): 2,143 to 4,948 s each on 4 vCPUs (AMD EPYC, Intel Xeon).", "r²SCAN relaxation, 128 runs (169 atoms): 543 to 2,041 s each on 16 vCPUs (AMD EPYC, Intel Xeon).", "HSE06 single point, 4 runs (169 atoms): 779 to 1,603 s each on 16 vCPUs (AMD EPYC)."]}